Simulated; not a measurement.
{"formula": "MgRh2Zn", "space_group": "P4/mmm", "property": "Bader charges", "method": {"name": "r²SCAN, with Bader's analysis of the density", "program": "our DFT code", "known_error": "In our tests on over 100 crystals, our DFT code's and VASP's mean charges of an element differed by 0.01 e in the median, and by about 0.3 e at most, in perchlorates, where our DFT code's match a calculation with all the electrons."}, "notes": ["A Bader charge is not an oxidation state: in a salt it's usually smaller, and in an alloy it also counts how the atoms share the space.", "Our own script averages the atoms' charges, and gives any maximum of the density on a bond between two like atoms of a non-metal or metalloid to those atoms.", "Electrons between the atoms, as in an electride, count as an atom's unless the density has a maximum there."], "caution": "The crystal's structure or ground state is in some doubt; see the notes after the results.", "structure": {"cell": {"a": 4.269, "c": 3.052}, "sites": [["Mg", "1a", 0, 0, 0], ["Rh", "2e", 0, 0.5, 0.5], ["Zn", "1c", 0.5, 0.5, 0]], "relaxed_in": "r²SCAN", "starting_structure": "a calculated one from the Open Quantum Materials Database"}, "values": {"mean_charges_e": {"Mg": 1.6, "Rh": -0.97, "Zn": 0.34}, "mean_basin_volumes_Å3": {"Mg": 4.9, "Rh": 19.6, "Zn": 11.5}}, "ground_state": {"method": "r²SCAN", "program": "our DFT code", "energy_above_hull_meV_per_atom": 0, "magnetic_order": "none"}, "notes_on_the_results": {"notes": ["The remaining notes are on the crystal's structure and ground state.", "Learned potentials relaxed some other structures of this formula and put them higher, and DFT didn't calculate them, so one may still be lower."]}, "run_times": {"this_property": ["Our DFT code, r²SCAN single point with Bader charges (4 atoms, 3,630 k-points): 18 s on 4 vCPUs (AMD EPYC)."]}}